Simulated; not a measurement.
{"formula": "Cu6Ga", "space_group": "R-3", "property": "orbital make-up of the electronic states", "method": {"name": "r²SCAN, with Löwdin's projections of the states", "program": "our DFT code", "known_error": "In our tests on 61 crystals, our DFT code and VASP agreed within 0.05 eV on a centre and 1 point on a share nine times in ten, but another choice of orbitals often changes a share by 10 to 60% of itself, and typically moves a centre by 0.1 eV, or by 0.3 for an early metal's d and 0.7 for a metal's p."}, "notes": ["Our DFT code projects the states on free atoms' orbitals, made orthogonal by Löwdin's method, and our own script averages over energy, so counts and shares are approximate.", "A shell's centre is the mean energy of the middle 80% of its filled states, over all its element's atoms, and its marks are the means around their 10% and 90% points. Its count includes its share of the bonds, so a formally empty shell has one too.", "Energies are from the Fermi level, and states are counted down to −12 eV, or −17 for Ga 4s and Ga 4p. A shell may have gaps between its marks, so its centre is a mean and needn't be a level. Weight in a distant band can pull a mark far out, and the centre too.", "Densities of states are of both spins, and are converged to about 5%, except beside narrow peaks and in dips. Those at the Fermi level are averaged over about 0.1 eV, so beside a steep edge they take in its tail."], "caution": "Some of these results are doubtful; see the notes after them.", "structure": {"cell": {"a": 10.717, "c": 2.518}, "sites": [["Cu", "18f", 0.0487, 0.2405, 0.6612], ["Ga", "3a", 0, 0, 0]], "relaxed_in": "r²SCAN", "starting_structure": "a calculated one from the Alexandria database"}, "values": {"filled_shells": {"Cu 3d": {"electrons_per_atom": 9.8, "centre_eV": -3.1, "lower_mark_eV": -4.6, "upper_mark_eV": -2.0}, "Ga 4s": {"electrons_per_atom": 1.2, "centre_eV": -7.35, "lower_mark_eV": -10.7, "upper_mark_eV": -1.4}, "Ga 4p": {"electrons_per_atom": 2.8, "centre_eV": -4.47, "lower_mark_eV": -8.4, "upper_mark_eV": -0.7}}, "states_at_the_fermi_level_per_eV_per_atom": 0.31, "mean_states_per_eV_per_atom_in_ranges_from_the_fermi_level": {"−1.5 to 0 eV": 0.37, "−0.3 to 0 eV": 0.31, "0 to 0.3 eV": 0.29, "0 to 1.5 eV": 0.24}, "shares_at_the_fermi_level_percent": {"Cu 3d": 31, "Ga 4p": 20, "Ga 4s": 4, "the rest": 45}, "states_at_the_fermi_level_per_eV_per_atom_of_its_element": {"Cu 3d": 0.11, "Ga 4s": 0.087, "Ga 4p": 0.44}}, "ground_state": {"method": "r²SCAN", "program": "our DFT code", "energy_above_hull_meV_per_atom": 64, "magnetic_order": "none"}, "notes_on_the_results": {"notes": ["Within 1.5 eV of the Fermi level the density of states, per eV and atom and averaged over about 0.1 eV, is highest (0.50) at the lower end of that range. Within 1.5 eV of the Fermi level it is lowest (0.20) at the upper end of that range.", "The rest of the states lies in shells that aren't named, such as most elements' outer s, or in no orbital, as between the atoms. At the Fermi level it is so large that the named shells are a poor description. Most metals' empty p shells aren't projected on, so their neighbours' counts and shares take in part of that weight."]}, "run_times": {"this_property": ["Our DFT code, r²SCAN single point with density of states (7 atoms, 14×14×14 k-mesh, 27×27×27 k-mesh for the density of states): 59 s on 16 vCPUs (AMD EPYC)."]}}